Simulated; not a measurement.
{"formula": "SiC", "space_group": "F-43m", "property": "the optical frequencies, with the atoms that move in each", "method": {"name": "lattice dynamics at Γ, starting from the crystal as relaxed in optB88-vdW", "program": "VASP 6.6.1", "run_in": "optB88-vdW", "as_run": ["VASP calculated the vibrations at Γ from displacements in optB88-vdW, for the relaxed crystal."], "in_general": "The harmonic frequencies at the zone centre of the primitive cell are calculated in the ground state's own method and magnetic order, for a metal or an insulator. They leave out the longitudinal shift, anharmonicity and the rest of the zone, so they can't show that a crystal is stable. Against 15 or more crystals' measurements, r²SCAN's and HSE06's highest frequency was typically 2 or 3% off, more if soft. Our DFT code gives the force constants, or VASP the forces on displaced atoms, from which our own scripts take them. The scripts impose the crystal's symmetry and the acoustic sum rule, and find the modes."}, "notes": ["VASP calculated the vibrations at Γ from displacements in optB88-vdW, for the relaxed crystal."], "values": {"lowest_optical_vibration_at_Γ_in_cm⁻¹": 774, "highest_vibration_at_Γ_without_the_longitudinal_shift_in_cm⁻¹": 774}, "structure": {"cell": {"a": 4.381}, "sites": [["Si", "4a", 0, 0, 0], ["C", "4c", 0.25, 0.25, 0.25]], "relaxed_in": "optB88-vdW", "starting_structure": "a measured one from the Crystallography Open Database"}, "notes_on_the_results": {"notes": ["Optical vibrations at Γ in cm⁻¹: 774 (×3). Its kinetic energy is 70% C and 30% Si. In a polar crystal these are the transverse frequencies.", "Each element's frequency in cm⁻¹, if one of its atoms moved in every primitive cell, all in step, with the other atoms held, as a root mean square over sites and directions: Si 424 and C 648. That leaves out the forces between an atom and its own copies, the nearest 3.1 Å away, so an atom that moved alone could be far faster. The root mean square of all the frequencies at Γ, with the three acoustic ones as zero, is 548 cm⁻¹."]}, "run_times": {"this_calculation": ["VASP, optB88-vdW forces in one displaced cell for Γ phonons, 2 runs (2 atoms, 432 k-points): 13 s each on 16 vCPUs (AMD EPYC)."]}}